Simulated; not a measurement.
{"formula": "Tm2S3", "space_group": "R-3c", "property": "electric field gradients and quadrupole couplings", "method": {"name": "r²SCAN", "program": "our DFT code", "known_error": "In our tests on 74 crystals, 83 quadrupole couplings of various elements lay typically 10% from the measured ones, and within 25% four times in five, though small ones can be far off."}, "notes": ["The gradients are for atoms at rest. Vzz is the tensor's principal value of largest size. A coupling is the size of eQVzz/h, for the isotope's tabulated quadrupole moment Q (Stone, IAEA, INDC(NDS)-0833, 2021).", "Any hyperfine field from the 4f moments of Tm is left out.", "The remaining notes are on the crystal's structure and ground state.", "A real form can lie above another if it is made at high pressure or temperature. DFT can also misrank two forms, as r²SCAN puts rutile above anatase, and hcp Co above bcc.", "Tm is calculated as trivalent, with its 4f electrons held in the core, so their moment and levels are left out. Its PAW file is pslibrary's, regenerated with an added f projector that was set by agreement with VASP.", "Tm's empty 4f level may really lie below the conduction band, and narrow the gap.", "The gap in r²SCAN is usually too narrow, unless a real 4f level lies inside it."], "caution": "The crystal's structure or ground state is in some doubt; see the notes after the results.", "values": {"sites": {"Tm": {"Vzz_1e21_V_per_m2": null}, "S": {"Vzz_1e21_V_per_m2": -2.28, "asymmetry": 0.19, "Vzz_axis": "at 68° to its shortest bond (to Tm)", "isotope": "33S", "quadrupole_coupling_size_MHz": 3.82, "highest_NQR_line_MHz": 1.92}}}, "structure": {"cell": {"a": 6.765, "c": 18.269}, "sites": [["Tm", "12c", 0, 0, 0.1506], ["S", "18e", 0.3031, 0, 0.25]], "relaxed_in": "r²SCAN", "starting_structure": "a measured one from the Crystallography Open Database"}, "ground_state": {"method": "r²SCAN", "program": "our DFT code", "energy_above_hull_meV_per_atom": 13, "magnetic_order_without_4f_moments": "none"}, "notes_on_the_results": {"notes": ["In 10²¹ V/m², Vzz comes out as +1.56 (asymmetry 0.00) at Tm. That isn't given as a value, since the 4f electrons are frozen as a round shell, which leaves out their own gradient.", "By Löwdin's projections, S's p orbital along the axis of Vzz holds 1.66 electrons, and the two across it 1.59 each on average. These counts move charge from anions to cations, so they compare only between sites with like neighbours, and to about 0.03 electron. In our tests an imbalance of under 0.2 electron followed the gradient poorly.", "The remaining notes are on the crystal's structure and ground state.", "The crystal lies 13 meV per atom above another structure of this formula, a measured one (COD 1537163) in space group Ia-3."]}, "run_times": {"this_property": ["Our DFT code, r²SCAN single point with electric field gradients (10 atoms, 196 k-points): 7 s on 4 vCPUs (AMD EPYC).", "Our DFT code, r²SCAN single point (10 atoms, 196 k-points): 12 s on 4 vCPUs (AMD EPYC).", "Together these used 76 vCPU-seconds."]}}